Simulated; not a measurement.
{"formula": "CoPt2Te6", "space_group": "P-31m", "property": "electric field gradients and quadrupole couplings", "method": {"name": "r²SCAN+rVV10", "program": "dft", "known_error": "These runs use's own PAW data, which differ from the ground state's."}, "notes": ["The gradients are for atoms at rest. Vzz is the tensor's principal value of largest size. A coupling is the size of eQVzz/h, for the isotope's tabulated quadrupole moment Q (Stone, IAEA, INDC(NDS)-0833, 2021).", "Spin–orbit coupling is left out, which can move the gradients at and beside Pt and Te. In our tests it moved some heavy elements' by next to nothing, and Bi's in Bi₂Se₃ by over half.", "We haven't compared a gradient at Pt with measurement, so the known error doesn't cover it."], "caution": "Some of these results are doubtful; see the notes after them.", "structure": {"cell": {"a": 6.863, "c": 5.328}, "sites": [["Co", "1a", 0, 0, 0], ["Pt", "2c", "1/3", "2/3", 0], ["Te", "6k", 0.3194, 0, 0.2497]], "relaxed_in": "r²SCAN+rVV10", "starting_structure": "a guess, made by putting other elements into another crystal's structure, and relaxing or resizing it with learned potentials"}, "values": {"sites": {"Co": {"Vzz_1e21_V_per_m2": 2.29, "asymmetry": 0.0, "isotope": "59Co", "quadrupole_coupling_size_MHz": 23.3, "highest_NQR_line_MHz": 4.99}, "Pt": {"Vzz_1e21_V_per_m2": 7.89, "asymmetry": 0.0, "Vzz_axis": "along c"}, "Te": {"Vzz_1e21_V_per_m2": -17.4, "asymmetry": 0.07}}}, "ground_state": {"method": "r²SCAN+rVV10", "program": "dft", "energy_above_hull_meV_per_atom": 0, "magnetic_order": "none"}, "notes_on_the_results": {"notes": ["By Löwdin's projections in the DFT code, Pt's d orbitals hold 8.92 electrons, and dxy + dx²−y² − (dxz + dyz)/2 − dz² is −0.04, with z along the axis of Vzz. These counts move charge from anions to cations, so they compare only between sites with like neighbours, and to about 0.03 electron. A positive imbalance makes Vzz more positive, but uneven p orbitals, which aren't counted, often outweigh it.", "The gradient at Pt is what is left of large parts that cancel.", "At Co and Te, a coarser mesh of k-points may change the gradient by up to a quarter, or by 0.04 × 10²¹ V/m² where it is small."]}, "run_times": {"this_property": ["r²SCAN+rVV10 single point with electric field gradients (9 atoms, 2,304 k-points): 2.7 min on 4 vCPUs (Intel Xeon).", "r²SCAN+rVV10 single point with electric field gradients on a coarser k-mesh as a check (9 atoms, 1,200 k-points): 48 s on 4 vCPUs (Intel Xeon).", "r²SCAN+rVV10 single point (9 atoms, 490 k-points): 41 s on 4 vCPUs (AMD EPYC).", "Together these used 17 vCPU-minutes."]}}